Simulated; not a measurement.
{"subject": "Segregation of Sb in place of Si to the Σ3 (112)[1-10] symmetric tilt boundary of CoSi2 (fluorite)", "series": ["Guests in place of Si at the Σ3 (112)[1-10] symmetric tilt boundary of CoSi2 (fluorite), in which the guest changes", "Sb in place of Si at the grain boundaries of CoSi2 (fluorite), in which the boundary changes"], "method": "Plane-wave PAW r²SCAN, at a cutoff of 510 eV, with no spin–orbit coupling, zero-point energy or entropy. The periodic cell has 198 sites and one guest for every 1.04 nm² of the boundary, 9.2 Å from its images. Its size is fixed, and its second boundary, whose atoms are held, is 12.1 Å away. The learned potential PET-MAD proposed forms at the boundary from 91 starts. r²SCAN relaxed 6 of those forms, mostly the likeliest to be lowest. The perfect crystal, in a cell of 96 sites, was searched likewise. Throughout, the perfect crystal included, the guest replaces one Si atom. It may prefer another sort of site, which isn't compared here. A guest beside a vacancy wasn't tried, and a large one may lie lower there. Relaxations ran to 0.015 eV/Å, looser than the program's default, on 4 k-points with a Gaussian smearing of 0.25 eV. Each energy is a single point on 24 k-points, at a smearing of 0.15 eV, with a search for lower electronic states, extrapolated to no smearing. In those the program solves a few k-points and interpolates to the rest, which isn't its default, and the search's trials take a coarser mesh. The other cells' meshes are about as dense. The other methods are such single points on r²SCAN's lowest structures, scaled to their own volume of CoSi2: PBEsol (390 eV, lengths × 0.9993) and RPBE (390 eV, lengths × 1.0144). Neighbours are an element's atoms up to 1.25 times as far as its nearest. A segregation energy is a form's energy less that of the guest's lowest form in the perfect crystal, so a negative one means that the boundary binds it. Whether the guest would dissolve or precipitate isn't tested.", "known_errors": "In our tests on 6 cases in conducting compounds, twice the area moved the lowest segregation energy by 0.03 eV on average (3% of the mean size, and at most 0.05 eV), and the change in the work of separation by 0.02 eV on average (2% of the mean size, and at most 0.03 eV). Harder searches on other potentials found a form over 0.05 eV lower, in the bulk or at the boundary, in 1 of 20 random cases, and on the faces in 1 of 20. The wider cells were of NiAl, RuAl and TiN, the searches were in those, ZrN and TaN, and neither had a silicide or an antisite. ", "lab_check": "Too few measurements could be compared to pass or fail our segregation energies in conducting compounds. Against the only one, a loosely measured free energy in NiAl, r²SCAN bound the guest too strongly, by 438% of the measured size.", "clean_boundary": {"method": "r²SCAN", "crystal": "fluorite", "sigma": 3, "disorientation_deg": 60.0, "energy_J_m2": 0.712, "excess_volume_A": 0.14, "work_of_separation_J_m2": 3.52, "roomiest_hole_radius_A": 2.33, "roomiest_hole_radius_in_the_bulk_A": 2.3, "repeat_in_coincidence_cells": 1, "found_by": "A search of 869 trials on interatomic potentials, ranked by the learned PET-MAD, varied the grains' slide, the boundary's number of atoms and its repeat, at the crystal's composition. r²SCAN relaxed the lowest candidates, and this is the lowest of those that ended soundly, or the simplest that ties with it."}, "in_the_perfect_crystal": [{"form": "in place of Si", "r²SCAN": {"site_without_the_guest": {"neighbours": "4 Co at a mean 2.30 Å and 6 Si at a mean 2.66 Å", "Voronoi_volume_A3": 13.5}, "guest_to_neighbours_A": {"Co": [2.4, 2.4, 2.4, 2.4], "Si": [2.75, 2.75, 2.75, 2.75, 2.75, 2.75]}, "guest_Voronoi_volume_A3": 15.0, "largest_move_of_the_host_A": 0.1, "guest_Bader_charge_e": 0.32}}], "at_the_boundary": [{"form": "in place of Si, on the plane (the roomiest site)", "such_places_per_nm2": 2.89, "r²SCAN": {"site_without_the_guest": {"neighbours": "3 Co at a mean 2.29 Å and 5 Si at a mean 2.64 Å", "Voronoi_volume_A3": 15.8}, "guest_to_neighbours_A": {"Co": [2.41, 2.46, 2.55], "Si": [2.64, 2.75, 2.75, 2.93, 3.05, 3.05]}, "guest_Voronoi_volume_A3": 18.3, "largest_move_of_the_host_A": 0.45, "guest_Bader_charge_e": 0.17, "segregation_energy_eV": -0.68}}, {"form": "in place of Si, 1.0 Å from the plane", "such_places_per_nm2": 2.89, "r²SCAN": {"site_without_the_guest": {"neighbours": "4 Co at a mean 2.40 Å and 6 Si at a mean 2.68 Å", "Voronoi_volume_A3": 14.1}, "guest_to_neighbours_A": {"Co": [2.41, 2.41, 2.44, 2.69], "Si": [2.52, 2.83, 2.83, 2.85, 2.93, 2.93]}, "guest_Voronoi_volume_A3": 16.0, "largest_move_of_the_host_A": 0.22, "guest_Bader_charge_e": 0.21, "segregation_energy_eV": -0.35}}, {"form": "in place of Si, 0.1 Å from the plane (the tightest site)", "such_places_per_nm2": 2.89, "r²SCAN": {"site_without_the_guest": {"neighbours": "5 Co at a mean 2.35 Å and 6 Si at a mean 2.77 Å", "Voronoi_volume_A3": 13.2}, "guest_to_neighbours_A": {"Co": [2.44, 2.44, 2.46, 2.46, 2.49], "Si": [2.75, 2.75, 2.75, 2.86, 2.98, 2.98]}, "guest_Voronoi_volume_A3": 14.8, "largest_move_of_the_host_A": 0.16, "guest_Bader_charge_e": 0.32, "segregation_energy_eV": -0.16}}, {"form": "in place of Si, 3.2 Å from the plane", "such_places_per_nm2": 2.89, "r²SCAN": {"site_without_the_guest": {"neighbours": "4 Co at a mean 2.31 Å and 6 Si at a mean 2.68 Å", "Voronoi_volume_A3": 13.8}, "guest_to_neighbours_A": {"Co": [2.39, 2.4, 2.43, 2.43], "Si": [2.73, 2.73, 2.8, 2.8, 2.82, 2.82]}, "guest_Voronoi_volume_A3": 15.4, "largest_move_of_the_host_A": 0.12, "guest_Bader_charge_e": 0.32, "segregation_energy_eV": -0.11}}, {"form": "in place of Si, 2.4 Å from the plane", "such_places_per_nm2": 2.89, "r²SCAN": {"site_without_the_guest": {"neighbours": "4 Co at a mean 2.29 Å and 6 Si at a mean 2.70 Å", "Voronoi_volume_A3": 13.5}, "guest_to_neighbours_A": {"Co": [2.4, 2.44, 2.44, 2.45], "Si": [2.69, 2.69, 2.8, 2.81, 2.85, 3.05]}, "guest_Voronoi_volume_A3": 15.9, "largest_move_of_the_host_A": 0.6, "guest_Bader_charge_e": 0.32, "segregation_energy_eV": -0.04}}, {"form": "in place of Si, 1.2 Å from the plane", "such_places_per_nm2": 2.89, "r²SCAN": {"site_without_the_guest": {"neighbours": "4 Co at a mean 2.30 Å and 6 Si at a mean 2.71 Å", "Voronoi_volume_A3": 13.7}, "guest_to_neighbours_A": {"Co": [2.38, 2.45, 2.46, 2.46], "Si": [2.65, 2.71, 2.71, 2.79, 3.0, 3.0]}, "guest_Voronoi_volume_A3": 15.7, "largest_move_of_the_host_A": 0.21, "guest_Bader_charge_e": 0.21, "segregation_energy_eV": -0.02}}], "lowest_form": {"segregation_energy_eV": {"r²SCAN": -0.68, "PBEsol": -0.73, "RPBE": -0.64}, "agreement": "The methods agree on the sign. In r²SCAN, PBEsol and RPBE the boundary binds the guest. They span 0.09 eV, or 12% of the largest."}, "cohesion": {"method": "The cell is parted at the weakest cut that was found for the clean boundary (others may be as weak) by 13 Å of vacuum, with a dipole correction, and relaxed. The change in the work of separation is the guest's energy on the faces less that in its lowest form at the boundary (Rice and Wang's measure), so a positive one strengthens it and a negative one embrittles it. This is ideal brittle parting, with no plasticity, and it matters only as far as the guest gathers there. r²SCAN relaxed 3 of the potential's forms on the faces.", "lab_check": "Too few measurements could be compared to pass or fail our changes to cohesion in conducting compounds. r²SCAN had the right sign for 0 of 2 guests that mechanical tests find to strengthen NiAl's boundaries, or for 2 of 2 with the guest left where the cut finds it. No other compound was checked.", "doubts": ["Some of these results are doubtful; see the notes after them."], "with_the_guest_in_its_lowest_form_on_or_just_under_either_face": {"form": "in place of Si, 0.5 Å beyond the outermost plane of a face that ends in Si", "r²SCAN": {"site_without_the_guest": {"neighbours": "2 Co at a mean 2.21 Å and 3 Si at a mean 2.56 Å"}, "guest_off_that_site_A": 0.64, "guest_to_neighbours_A": {"Co": [2.62, 2.63], "Si": [2.7, 2.7, 3.18]}, "largest_move_of_the_host_A": 0.12, "guest_Bader_charge_e": 0.11, "change_in_work_function_eV": -0.07, "segregation_energy_eV": -2.47}, "change_in_work_of_separation_eV_per_guest": {"r²SCAN": -1.79, "PBEsol": -1.57, "RPBE": -1.71}, "at_this_coverage": {"r²SCAN": {"J_m2": -0.28, "percent_of_the_clean_work": -7.8}}, "agreement": "The methods agree on the sign. In r²SCAN, PBEsol and RPBE it lowers the work of separation of the boundary. They span 0.22 eV, or 12% of the largest."}, "with_the_guest_left_where_that_cut_finds_it": {"form": "in place of Si, 0.3 Å beneath the outermost plane of a face that ends in Si, though open to the vacuum", "r²SCAN": {"site_without_the_guest": {"neighbours": "2 Co at a mean 2.22 Å and 5 Si at a mean 2.61 Å"}, "guest_off_that_site_A": 0.77, "guest_to_neighbours_A": {"Co": [2.66, 2.68], "Si": [2.81, 2.81, 2.85, 2.85, 3.31]}, "largest_move_of_the_host_A": 0.19, "guest_Bader_charge_e": 0.18, "change_in_work_function_eV": -0.04, "segregation_energy_eV": -2.23}, "change_in_work_of_separation_eV_per_guest": {"r²SCAN": -1.55, "PBEsol": -1.38, "RPBE": -1.51}, "at_this_coverage": {"r²SCAN": {"J_m2": -0.24, "percent_of_the_clean_work": -6.8}}, "agreement": "The methods agree on the sign. In r²SCAN, PBEsol and RPBE it lowers the work of this parting, which isn't the easiest. They span 0.17 eV, or 11% of the largest."}, "notes_on_the_results": {"doubts": ["So its faces are metastable, and the value of a guest that disturbs them is unsure by up to about 0.9 eV."]}}, "structure": {"about": "The lowest form at the boundary, relaxed in r²SCAN, in Å, from the guest outwards. The boundary is normal to z.", "cell": [[11.276, 0.0, 0.0], [0.0, 9.207, 0.0], [0.0, 0.0, 24.144]], "atoms": "Sb 0.00 0.00 0.00; Co 0.00 -0.58 -2.34; Co 0.00 -1.28 2.10; Co 0.00 2.55 0.02; Si 0.00 1.07 2.41; Si 1.90 -1.42 -1.38; Si -1.91 -1.42 -1.38; Si 0.00 1.79 -2.32; Si 1.89 -2.17 1.02; Si -1.89 -2.17 1.02; Si 1.95 2.48 1.26; Si -1.96 2.48 1.26; Si 0.00 -2.91 -2.31; Si 3.74 -0.27 0.04; Si -3.75 -0.27 0.04; Si 1.89 -0.56 3.26; Si -1.90 -0.56 3.26; Si 1.89 0.21 -3.40; Si 1.91 3.18 -1.20; Si -1.90 0.21 -3.40; Si -1.91 3.18 -1.20; Co 1.90 1.73 3.34; Co -1.91 1.73 3.34; Si 0.00 -3.57 2.28; Co 1.93 -3.66 -1.16; Co -1.94 -3.66 -1.16; Co 3.79 2.10 -0.08; Co -3.79 2.10 -0.07; Co 3.77 -0.54 -2.20; Co -3.78 -0.53 -2.20; Si 0.00 -4.43 -0.31; Co 3.74 -1.29 2.03; Co -3.74 -1.29 2.03; Si 3.78 1.04 2.17; Si -3.78 1.04 2.17; Co 1.88 2.52 -3.38; Co -1.89 2.52 -3.38; Si 0.00 -1.34 -4.49; Si 3.76 1.74 -2.37; Si -3.77 1.74 -2.37; Si 0.00 -2.04 4.33; Co -1.78 -4.47 1.14; Co 1.77 -4.48 1.14; Si 0.00 2.56 4.45; Si 3.79 -2.93 -2.29; Si -3.80 -2.93 -2.29; Si 0.00 3.27 -4.48; Si 1.88 4.07 3.32; Si -1.88 4.07 3.32; Si 3.71 -3.62 2.24; Si -3.72 -3.62 2.24; Co 0.00 -3.64 -4.44; Si -1.89 -4.39 -3.37; Si 1.89 -4.39 -3.37; Co -1.89 -0.56 -5.53; Co 1.89 -0.56 -5.53; Si 3.77 4.51 -0.10; Si -3.77 4.51 -0.10; Co 1.89 -1.30 5.42; Co -1.89 -1.30 5.42; Si 1.89 1.01 5.51; Si -1.89 1.01 5.51; Si 5.63 -1.42 -1.32; Si -3.76 -1.32 -4.43; Si 3.76 -1.32 -4.43; Si 3.76 -2.05 4.30; Si -3.76 -2.05 4.30; Si 5.63 -2.06 1.00; Si -1.88 1.74 -5.56; Si 1.88 1.74 -5.56; Co 0.00 -4.36 4.40; Si 5.63 2.56 1.24; Si 3.77 2.55 4.42; Si -3.77 2.55 4.42; Si 1.88 -2.87 -5.53; Si -1.88 -2.87 -5.53; Si 5.64 -0.56 3.23; Si 0.00 -0.53 6.50; Si 5.64 3.13 -1.24; Si 5.64 0.21 -3.39; Si 0.00 0.20 -6.62; Si 3.75 3.28 -4.50; Si -3.76 3.28 -4.50; Co 5.64 1.74 3.31; Si 1.88 -3.60 5.48; Si -1.88 -3.60 5.48; Co 0.00 1.78 6.59; Co 5.63 -3.72 -1.15; Co -3.76 -3.62 -4.44; Co 3.76 -3.62 -4.44; Co 5.64 2.51 -3.41; Co 0.00 2.50 -6.66; Co 5.64 -4.33 1.20; Co 3.75 -4.35 4.38; Co -3.75 -4.35 4.38; Si 3.76 -0.52 6.50; Si -3.77 -0.52 6.50; Si -3.76 0.20 -6.62; Si 3.77 0.20 -6.62; Si 5.64 4.08 3.32; Si 0.00 4.08 6.57; Co 3.76 1.78 6.59; Co -3.77 1.78 6.59; Co 5.64 -1.29 5.39; Si 5.64 -4.41 -3.37; Co -5.64 -0.57 -5.52; Si -5.64 1.01 5.48; Si 0.00 -4.41 -6.61; Si -1.88 -1.34 -7.69; Si 1.88 -1.34 -7.69; Co -3.75 2.50 -6.67; Co 3.76 2.50 -6.67; Si -1.88 -2.06 7.59; Si 1.88 -2.07 7.59; Si -5.64 1.74 -5.58; Si 1.88 2.55 7.67; Si -1.88 2.55 7.67; Si 5.64 -2.87 -5.53; Si -3.76 4.09 6.56; Si 3.76 4.09 6.56; Si -1.88 3.24 -7.77; Si 1.88 3.24 -7.77; Si 5.64 -3.60 5.46; Co -1.88 -3.65 -7.68; Co 1.88 -3.65 -7.68; Co 0.00 -1.29 8.67; Si 0.00 1.02 8.72; Si -3.76 -4.41 -6.61; Si 3.76 -4.41 -6.61; Co 0.00 -0.54 -8.78; Si 0.00 1.74 -8.83; Co -1.88 -4.37 7.66; Co 1.88 -4.37 7.66; Si 0.00 -2.88 -8.76; Si 0.00 -3.58 8.72; Co -3.76 -1.29 8.67; Co 3.76 -1.29 8.67; Si -3.76 1.02 8.72; Si 3.76 1.02 8.72; Co -3.76 -0.54 -8.78; Co 3.76 -0.54 -8.78; Si -5.64 -1.34 -7.68; Si -5.64 -2.06 7.58; Si -3.76 1.74 -8.83; Si 3.76 1.74 -8.83; Si 5.64 2.55 7.67; Si -1.88 -0.51 9.70; Si 1.88 -0.51 9.70; Si -3.76 -2.88 -8.76; Si 3.76 -2.88 -8.76; Si -1.88 0.12 -9.93; Si 1.88 0.12 -9.93; Si -5.64 3.24 -7.77; Si -3.76 -3.58 8.72; Si 3.76 -3.58 8.72; Co -5.64 -3.65 -7.68; Co -1.88 1.77 9.90; Co 1.88 1.77 9.90; Co -5.64 -4.36 7.65; Co -1.88 2.46 -10.02; Co 1.88 2.46 -10.02; Si -1.88 4.17 9.82; Si 1.88 4.17 9.82; Si 0.00 -1.35 -10.85; Si -1.88 -4.43 -9.82; Si 1.88 -4.43 -9.82; Si 0.00 -1.90 10.84; Si 0.00 2.65 10.75; Si -5.63 -0.51 9.70; Si -5.64 0.12 -9.93; Co 0.00 -3.66 -10.87; Co -5.64 1.77 9.90; Si 0.00 3.27 -11.05; Si -3.76 -1.35 -10.85; Si 3.76 -1.35 -10.85; Si -3.76 -1.90 10.84; Si 3.76 -1.90 10.84; Si -3.76 2.65 10.75; Si 3.76 2.65 10.75; Co 0.00 -4.27 10.93; Co -5.64 2.46 -10.02; Si -5.64 4.17 9.82; Co -3.76 -3.66 -10.87; Co 3.76 -3.66 -10.87; Si -3.76 3.27 -11.05; Si 3.76 3.27 -11.05; Si -5.64 -4.43 -9.82; Co -1.88 -0.90 11.98; Co 1.88 -0.90 11.98; Si -1.88 1.49 -12.02; Si 1.88 1.49 -12.02; Co -3.76 -4.27 10.93; Co 3.76 -4.27 10.93; Si -1.88 -3.29 11.97; Si 1.88 -3.29 11.97; Co -5.64 -0.90 11.98; Si -5.64 1.49 -12.02; Si -5.64 -3.29 11.97"}, "run_times": ["relaxations with the learned potential PET-MAD, which propose the guest's sites, 3 runs (96 to 198 atoms): 59 to 1,048 s each on 16 vCPUs (AMD EPYC, Intel Xeon).", "r²SCAN relaxation, 11 runs (96 to 198 atoms): 70 to 646 s each on 8 vCPUs (AMD EPYC, Intel Xeon).", "r²SCAN single point, with a search for lower electronic states, in the DFT code, 2 runs (96 atoms): 396 to 477 s each on 8 vCPUs (AMD EPYC).", "PBEsol stresses of the perfect crystal, for its lattice, in the DFT code (3 atoms): 6 s on 16 vCPUs (AMD EPYC).", "PBEsol single point, with a search for lower electronic states, in the DFT code, 2 runs (96 atoms): 176 to 324 s each on 8 vCPUs (AMD EPYC, Intel Xeon).", "RPBE stresses of the perfect crystal, for its lattice, in the DFT code (3 atoms): 6 s on 16 vCPUs (AMD EPYC).", "RPBE single point, with a search for lower electronic states, in the DFT code, 2 runs (96 atoms): 163 to 183 s each on 8 vCPUs (AMD EPYC).", "r²SCAN single point, with a search for lower electronic states, in the DFT code (198 atoms): 947 s on 16 vCPUs (AMD EPYC).", "r²SCAN single point, with a search for lower electronic states, in the DFT code, 8 runs (198 atoms): 44 to 80 s each on one H100.", "PBEsol single point, with a search for lower electronic states, in the DFT code (198 atoms): 23 s on one H100.", "PBEsol single point, with a search for lower electronic states, in the DFT code, 2 runs (198 atoms): 26 to 36 s each on one H200.", "RPBE single point, with a search for lower electronic states, in the DFT code, 3 runs (198 atoms): 24 to 40 s each on one H100.", "RPBE single point, with a search for lower electronic states, in the DFT code, 2 runs (198 atoms): 25 to 41 s each on one H200.", "r²SCAN relaxation (198 atoms): 17 s on one H200.", "r²SCAN relaxation, 4 runs (198 atoms): 14 to 26 s each on one H100.", "r²SCAN single point, with a search for lower electronic states, in the DFT code (198 atoms): 78 s on one H200.", "PBEsol single point, with a search for lower electronic states, in the DFT code, 2 runs (198 atoms): 624 to 634 s each on 16 vCPUs (AMD EPYC, Intel Xeon).", "RPBE single point, with a search for lower electronic states, in the DFT code, in which at least one calculation stopped for want of memory: 128 s on 16 vCPUs (AMD EPYC)."]}